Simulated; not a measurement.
{"material": "amorphous Zr₈₃Hf₉Ti₈ oxide", "family": "amorphous high-κ oxides", "design": {"base": "Zr", "second": "Ti", "second_percent": 8, "third": "Hf", "third_percent": 9, "fourth": null, "fourth_percent": 0, "nitrogen": 0}, "nominal_atomic_percent": {"Hf": 3.0, "O": 66.67, "Ti": 2.67, "Zr": 27.67}, "method": "One cell of this glass, which learned potentials quenched from the melt and DFT then relaxed. One cell's values scatter about the glass's. Springs kept the hot anions from pairing. So fast a quench leaves more disorder than a real glass has, and the composition may really crystallise or unmix. VASP then calculated the cells in r²SCAN+rVV10 at one k-point, without spin. A cell counts as relaxed if no force is over 0.15 eV/Å. A learned potential proposes how the ions follow a strain or a field, and directions in which it slides are pinned. That can leave one cell's modulus a fifth too high. The moduli are Voigt's averages, an upper bound. Neighbours are counted within 1.32 times the cation's usual distance to its three nearest anions, and their means are over the cations. The mean bond length averages each kind of bond's median. The formation energy is from the elements' crystals and molecules, whose runs had their own cutoff and k-meshes, with no correction. The electrons' responses are plain r²SCAN's. The spectrum is of independent electrons on a finer mesh, with the empty bands raised by HSE06's shift. Tauc's line is fitted where α is 30,000 to 200,000 per cm, and no gap is given where it ends well below the cells' lowest transitions. The index is at 633 nm, from ε∞ in a finite field, with that spectrum's dispersion.", "check_against_measurements": {"summary": "Against measurements on dense films and bulk glasses of oxides and oxynitrides, this method's mean error, and its root-mean-square error in a change, were: density 1% low and 5% (45 cases); Young's modulus 18% low and 21% (29 cases); index 1% high and 3% (34 cases); dielectric constant κ 3% low and 37% (76 cases); Tauc gap 13% low and 23% (31 cases, and 1 with no value). Over amorphous materials of all sorts, they were 1% high and 2% for 50 bond lengths, and 1% high and 13% for 53 coordination numbers. No formation energy or thermal conductivity was compared.", "properties": {"density": {"bar": "met", "least_change_taken_as_resolved": "12%"}, "Young's modulus": {"bar": "missed, with an error in a change of 21% (23% among films), against a bar of 11% and 64% for predicting no change", "least_change_taken_as_resolved": "26%"}, "refractive index": {"bar": "missed, with an error in a change of 4.1% among films, against a bar of 3.5% and 19% for predicting no change", "least_change_taken_as_resolved": "7%"}, "dielectric constant κ": {"bar": "missed, with an error in a change of 37% (45% among films), against a bar of 15% and 90% for predicting no change", "least_change_taken_as_resolved": "57%"}, "Tauc gap": {"bar": "missed, with an error in a change of 23%, against a bar of 9% and 39% for predicting no change", "least_change_taken_as_resolved": "26%"}, "mean bond length": {"bar": "missed, with an error in a change of 2.7% among films, against a bar of 2% and 22% for predicting no change", "least_change_taken_as_resolved": "4%"}, "mean coordination number": {"bar": "missed, with an error in a change of 13% (15% among films), against a bar of 10% and 69% for predicting no change", "least_change_taken_as_resolved": "17%"}}}, "known_limit": "In the comparison with measurements, five of nine films with much La or Zr had a calculated κ of 1.6 to 1.8 times the measured one, though two of LaLuO₃ had a third too little. So a rise in κ that comes from adding either may not be real.", "atoms_in_the_cell": {"Hf": 3, "O": 68, "Ti": 3, "Zr": 28}, "density_g_per_cm3": 5.733, "youngs_modulus_gpa": 146.082, "mean_coordination": 6.5, "mean_bond_length_angstrom": 2.116, "formation_energy_ev_per_atom": -3.641, "static_dielectric_constant": 22.894, "refractive_index": 2.202, "tauc_gap_ev": 4.451, "bulk_modulus_gpa": 128.999, "shear_modulus_gpa": 55.703, "electronic_dielectric_constant": 4.678, "hse06_gap_between_levels_at_gamma_ev": 4.654, "failures": [], "structure_from_the_learned_potential": {"cubic_cell_side_angstrom": 10.806, "positions_angstrom": {"Hf": [[4.903, 6.925, 6.519], [9.386, 9.414, 6.081], [7.035, 4.86, 4.543]], "O": [[9.736, 5.8, 1.169], [8.732, 9.822, 9.801], [7.167, 1.128, 10.504], [0.327, 4.238, 6.83], [0.39, 8.094, 10.688], [2.448, 5.43, 4.306], [9.05, 7.71, 7.468], [3.088, 1.416, 0.121], [6.351, 4.599, 8.974], [3.792, 5.457, 9.63], [3.379, 7.636, 3.519], [8.755, 8.24, 1.856], [6.483, 7.969, 10.577], [9.152, 3.13, 10.767], [4.668, 0.509, 2.054], [7.613, 6.322, 3.085], [3.066, 7.801, 6.429], [2.899, 8.218, 9.056], [1.361, 3.675, 2.753], [0.918, 4.654, 10.452], [3.486, 4.225, 1.342], [9.271, 0.653, 6.665], [10.261, 1.493, 8.832], [2.511, 9.817, 1.885], [5.799, 4.326, 6.102], [0.826, 6.323, 8.284], [8.991, 7.896, 4.737], [7.281, 0.814, 2.666], [2.351, 9.723, 4.548], [4.36, 9.693, 10.529], [5.568, 2.563, 1.245], [1.816, 2.83, 8.449], [8.611, 4.902, 5.766], [3.843, 10.488, 6.898], [6.614, 6.69, 5.499], [6.751, 1.58, 5.193], [5.776, 8.561, 2.644], [1.396, 0.582, 6.683], [7.923, 2.772, 8.165], [0.878, 2.136, 0.897], [0.187, 6.271, 5.084], [4.75, 0.274, 4.47], [1.91, 1.127, 3.452], [5.344, 6.114, 1.007], [0.549, 8.794, 6.356], [2.036, 2.926, 5.484], [9.958, 4.752, 3.317], [9.396, 2.262, 2.46], [7.58, 9.771, 7.49], [10.032, 10.527, 4.302], [3.093, 7.385, 0.806], [10.14, 2.525, 5.058], [3.506, 5.256, 6.929], [5.008, 5.289, 3.842], [4.829, 2.592, 9.476], [4.08, 2.656, 3.678], [0.576, 8.101, 3.181], [4.3, 2.286, 6.409], [6.231, 0.919, 7.94], [5.671, 7.523, 8.205], [7.598, 10.021, 4.953], [5.356, 8.744, 5.462], [9.236, 5.236, 8.759], [8.761, 7.282, 10.238], [7.007, 3.249, 3.304], [10.733, 10.264, 1.177], [1.588, 10.427, 9.316], [7.234, 4.532, 0.481]], "Ti": [[9.646, 9.044, 0.432], [5.726, 1.652, 3.383], [8.096, 4.06, 9.468]], "Zr": [[8.249, 0.726, 8.629], [5.922, 10.668, 6.195], [2.239, 9.454, 7.488], [7.601, 8.23, 8.815], [7.701, 2.391, 1.311], [2.92, 1.038, 5.389], [4.522, 7.446, 10.155], [4.105, 9.565, 3.165], [1.25, 1.56, 9.861], [7.459, 6.629, 1.016], [10.604, 6.235, 10.067], [10.554, 3.78, 1.503], [3.758, 5.991, 2.393], [0.632, 4.214, 4.621], [0.112, 2.111, 6.924], [1.825, 7.594, 4.841], [5.798, 2.92, 7.696], [8.659, 1.28, 4.285], [2.194, 9.162, 0.033], [5.121, 4.191, 10.77], [0.822, 10.25, 3.083], [2.764, 2.331, 1.98], [9.879, 5.922, 6.825], [5.039, 0.785, 10.801], [3.876, 4.068, 5.224], [9.799, 6.797, 3.214], [6.962, 8.219, 4.194], [2.179, 4.843, 8.494]]}}, "structure_relaxed_by_dft": {"cubic_cell_side_angstrom": 10.777, "positions_angstrom": {"Hf": [[4.883, 6.889, 6.453], [9.381, 9.382, 6.091], [7.061, 4.837, 4.541]], "O": [[10.293, 5.907, 1.277], [8.66, 9.748, 9.811], [7.181, 1.172, 10.501], [0.349, 4.245, 6.832], [0.302, 8.109, 10.48], [2.447, 5.43, 4.282], [9.083, 7.728, 7.534], [3.09, 1.42, 0.127], [6.303, 4.63, 8.925], [3.74, 5.439, 9.575], [3.409, 7.615, 3.522], [8.725, 8.242, 1.902], [6.343, 8.066, 10.512], [9.122, 3.303, 0.012], [4.685, 0.47, 2.038], [7.645, 6.284, 3.092], [3.065, 7.789, 6.424], [2.802, 8.198, 9.041], [1.383, 3.681, 2.784], [0.929, 4.543, 10.236], [3.445, 4.193, 1.312], [9.268, 0.611, 6.713], [10.211, 1.526, 8.862], [2.555, 9.769, 1.919], [5.809, 4.286, 6.051], [0.819, 6.336, 8.237], [9.008, 7.837, 4.793], [7.259, 0.809, 2.649], [2.385, 9.703, 4.538], [4.25, 9.69, 10.494], [5.534, 2.56, 1.251], [1.841, 2.747, 8.341], [8.621, 4.895, 5.781], [3.858, 10.439, 6.871], [6.638, 6.668, 5.5], [6.75, 1.566, 5.194], [5.868, 8.41, 2.544], [1.378, 0.546, 6.621], [7.891, 2.781, 8.192], [0.89, 2.128, 0.941], [0.206, 6.221, 5.018], [4.764, 0.267, 4.446], [1.906, 1.132, 3.453], [5.201, 6.148, 0.979], [0.557, 8.724, 6.324], [2.032, 2.917, 5.468], [9.829, 4.663, 3.318], [9.376, 2.215, 2.435], [7.517, 9.7, 7.485], [10.024, 10.486, 4.306], [2.956, 7.35, 0.806], [10.104, 2.495, 5.077], [3.539, 5.244, 6.882], [5.0, 5.281, 3.811], [4.828, 2.588, 9.453], [4.084, 2.628, 3.668], [0.596, 8.097, 3.199], [4.29, 2.271, 6.391], [6.22, 0.915, 7.93], [5.612, 7.495, 8.152], [7.605, 9.993, 4.947], [5.328, 8.707, 5.328], [9.188, 5.26, 8.682], [8.624, 7.134, 10.349], [7.004, 3.226, 3.305], [0.042, 10.167, 1.126], [1.578, 10.446, 9.277], [7.147, 4.621, 0.511]], "Ti": [[9.612, 8.99, 0.442], [5.723, 1.63, 3.36], [8.032, 4.125, 9.437]], "Zr": [[8.225, 0.711, 8.629], [5.907, 10.622, 6.189], [2.22, 9.442, 7.467], [7.543, 8.158, 8.811], [7.675, 2.467, 1.319], [2.926, 1.026, 5.358], [4.392, 7.44, 10.078], [4.171, 9.491, 3.158], [1.257, 1.595, 9.846], [7.177, 6.814, 1.112], [10.555, 6.186, 10.016], [10.57, 3.78, 1.517], [3.638, 5.956, 2.395], [0.587, 4.164, 4.62], [0.133, 2.095, 6.936], [1.835, 7.57, 4.835], [5.78, 2.918, 7.666], [8.639, 1.254, 4.259], [2.101, 9.169, 0.067], [5.072, 4.207, 10.73], [0.852, 10.213, 3.086], [2.778, 2.31, 1.981], [9.887, 5.986, 6.786], [5.032, 0.777, 10.758], [3.87, 4.058, 5.186], [9.821, 6.731, 3.183], [7.013, 8.176, 4.192], [2.116, 4.792, 8.417]]}}, "run_times": ["melt and quench on the learned potential PET-MAD-S 1.6 (with VASP's single points, to correct its pressure), 6 runs (99 to 102 atoms): 4,403 to 8,741 s each on 4 vCPUs (AMD EPYC, Intel Xeon).", "r²SCAN+rVV10 relaxation in VASP, 6 runs (99 to 102 atoms): 302 to 1,382 s each on 16 vCPUs (AMD EPYC).", "r²SCAN response to a field in VASP, 4 runs (99 to 102 atoms): 1,011 to 1,530 s each on 16 vCPUs (AMD EPYC, Intel Xeon).", "r²SCAN+rVV10 force constants in VASP, 4 runs (99 to 102 atoms): 787 to 1,188 s each on 16 vCPUs (AMD EPYC, Intel Xeon).", "r²SCAN+rVV10 elastic constants in VASP, 6 runs (99 to 102 atoms): 962 to 1,550 s each on 16 vCPUs (AMD EPYC, Intel Xeon).", "HSE06 levels in VASP, 4 runs (99 to 102 atoms): 221 to 386 s each on 16 vCPUs (AMD EPYC, Intel Xeon).", "r²SCAN optical spectrum in VASP, 4 runs (99 to 102 atoms): 614 to 1,174 s each on 16 vCPUs (AMD EPYC)."]}